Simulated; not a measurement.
{"formula": "ZrCuAgZn", "space_group": "F-43m", "property": "optical response and colour of a metal", "method": {"name": "r²SCAN", "program": "dft", "known_error": "In our tests on 21 metals, its reflectance near 633 nm missed the measured one by 4 percentage points in the median, but by 19 to 28 in copper, TiN and AuAl₂, and in an earlier test by 38 in VN."}, "notes": ["The spectrum is that of independent particles, without local fields or spin–orbit coupling. The free electrons' damping isn't calculated, but taken as 0.1 eV. The transitions between bands are smeared by 0.1 eV, and their lifetimes, which would smooth peaks and dips, are left out.", "A reflectance is a flat surface's at normal incidence, and the colour is that of its mirror reflection in daylight. They and ε are means over polarisations. The film is free-standing and has that mean ε, and the sunlight is AM1.5G. The sphere is far smaller than the wavelength, and a value for a range is a mean over photon energy. The dip is the lowest clear local minimum from 390 to 750 nm, and its place is only rough.", "r²SCAN puts the filled d bands of Cu and Ag too high, so any transitions from them begin too low, in a true metal by some tenths of an eV.", "The lowest plasmon is taken as the first energy at which ε₁ rises through zero with an ε₂ under 2, or under 5 if that zero is sharp. The strongest peak of energy loss can lie far higher. Over 8 eV ε₁ often grazes zero, so the plasmon can be many eV wide, and another zero could have counted. Its energy hasn't been tested against measurement."], "values": {"unscreened_plasma_energy_of_free_electrons_eV": 4.05, "lowest_plasmon_eV": 12.83, "interband_onset_eV": null, "reflectance_percent": {"450 nm": 46, "550 nm": 41, "633 nm": 48, "650 nm": 50}, "permittivity_at_633_nm": {"ε1": -1.1, "ε2": 12}, "dip_in_reflectance": {"wavelength_nm": 570, "reflectance_percent": 41}, "interband_ε2": {"0.5 eV": 28, "0.75 eV": 36, "1 eV": 31, "1.25 eV": 24, "1.5 eV": 20, "2 eV": 12, "3 eV": 9.2, "5 eV": 14}, "plasmonic_quality_−ε1/ε2_at_633_nm": 0.09, "colour_CIELAB": {"L*": 71, "a*": 4, "b*": -3, "C*": 5}, "sunlight_absorbed_by_an_opaque_piece_percent": 47, "daylight_through_a_10_nm_film_percent": 35, "absorption_of_a_small_sphere_in_water_um2_per_um3": {"400 to 700 nm": 19, "700 to 1350 nm": 6.4}, "mean_interband_ε2_from_800_to_2500_nm": 29}, "structure": {"cell": {"a": 6.339}, "sites": [["Zr", "4a", 0, 0, 0], ["Cu", "4c", 0.25, 0.25, 0.25], ["Ag", "4b", 0.5, 0.5, 0.5], ["Zn", "4d", 0.75, 0.75, 0.75]], "relaxed_in": "r²SCAN", "starting_structure": "a calculated one from the Alexandria database"}, "ground_state": {"method": "r²SCAN", "program": "dft", "energy_above_hull_meV_per_atom": 68, "magnetic_order": "none"}, "notes_on_the_results": {"notes": ["The mean ε₁ first rises through zero at 2.02 eV, but with an ε₂ of 12 that is too damped to count as a plasmon. The lowest zero that is sharp, or has little loss, is the plasmon at 12.83 eV.", "Up to 8 eV, the mean ε₂ of the transitions between bands has local peaks of 36 at 0.8 eV, 11 at 3.8 eV and 14 at 5.0 eV. It is already over 1 at 0.3 eV, the lowest energy that is looked at, so no onset is given. A clear window, in which it stays under 1 just above the plasmon, is looked for only where the plasmon lies under 5 eV.", "Between 0.5 and 5 eV, a small sphere of it in water absorbs with its most prominent peak at 3.07 eV, where its cross-section for each volume is 32 μm² per μm³ and ε is 0.63 + 8.4i. The sphere's plasmon needs ε₁ near −3.5 and a small ε₂."]}, "run_times": {"this_property": ["r²SCAN single point with independent-particle optics (4 atoms, 1,024 k-points, 57 bands, k·p interpolation between the k-points): 26 s on 4 vCPUs (AMD EPYC)."]}}